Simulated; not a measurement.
{"formula": "MgS", "space_group": "Fm-3m", "property": "cell", "units": {"volume": "Å³ per atom", "a": "Å"}, "notes": ["The measured volume is a single paper's, mostly at room temperature, and other papers' can differ from it by 1 or 2%.", "A calculated cell leaves out zero-point and thermal expansion, unless its method names them.", "The starting structure is a measured one from the Crystallography Open Database, with 2 atoms in the primitive cell.", "A method without structure_from relaxed the crystal itself. Its time sums all of its runs on this crystal, with any search of magnetic orders. A method with structure_from starts from that ground state, whose runs its time leaves out, and so does one with relaxed_again_from, which then relaxes the crystal by its own method. Runs on elements and free atoms, which many crystals share, are mostly left out too. Machines differ, so like runs' times can differ severalfold. K-points are counted before symmetry."], "calculated": {"learned potentials": [{"method": "MACE-MPA-0 (a learned potential that was trained on PBE), at its own relaxed structure and not DFT's", "program": "UPET 0.3.1; MACE 0.3.16; ASE 3.30", "calculation": "a look by learned potentials", "values": {"volume": 17.73}, "vCPU_hours": 0.35, "longest_run": "The learned potentials MACE-MPA-0, PET-MAD, PET-OMat and PET-OMATPES, relaxation in each (32 atoms): 1.9 min on 4 vCPUs (AMD EPYC)", "time_is_shared_with": ["PET-MAD", "PET-OMATPES", "PET-OMat"]}, {"method": "PET-MAD (a learned potential that was trained on r²SCAN), at its own relaxed structure and not DFT's", "program": "UPET 0.3.1; MACE 0.3.16; ASE 3.30", "calculation": "a look by learned potentials", "values": {"volume": 17.65}, "vCPU_hours": 0.35, "longest_run": "The learned potentials MACE-MPA-0, PET-MAD, PET-OMat and PET-OMATPES, relaxation in each (32 atoms): 1.9 min on 4 vCPUs (AMD EPYC)", "time_is_shared_with": ["PET-OMATPES", "PET-OMat", "MACE-MPA-0"]}, {"method": "PET-OMat (a learned potential that was trained on PBE), at its own relaxed structure and not DFT's", "program": "UPET 0.3.1; MACE 0.3.16; ASE 3.30", "calculation": "a look by learned potentials", "values": {"volume": 17.84}, "vCPU_hours": 0.35, "longest_run": "The learned potentials MACE-MPA-0, PET-MAD, PET-OMat and PET-OMATPES, relaxation in each (32 atoms): 1.9 min on 4 vCPUs (AMD EPYC)", "time_is_shared_with": ["PET-MAD", "PET-OMATPES", "MACE-MPA-0"]}, {"method": "PET-OMATPES (a learned potential that was trained on r²SCAN), at its own relaxed structure and not DFT's", "program": "UPET 0.3.1; MACE 0.3.16; ASE 3.30", "calculation": "a look by learned potentials", "values": {"volume": 17.62}, "vCPU_hours": 0.35, "longest_run": "The learned potentials MACE-MPA-0, PET-MAD, PET-OMat and PET-OMATPES, relaxation in each (32 atoms): 1.9 min on 4 vCPUs (AMD EPYC)", "time_is_shared_with": ["PET-MAD", "PET-OMat", "MACE-MPA-0"]}], "the local density approximation": [{"method": "LDA", "program": "our DFT code", "values": {"volume": 16.87, "a": 5.129}, "vCPU_hours": 0.012, "longest_run": "Our DFT code, LDA relaxation (2 atoms, 7×7×7 k-mesh, 3 steps): 3 s on 4 vCPUs (Intel Xeon)"}], "GGAs": [{"method": "AM05", "program": "VASP 6.6.1", "values": {"volume": 17.5, "a": 5.193}}, {"method": "BLYP", "program": "our DFT code", "values": {"volume": 18.5, "a": 5.29}, "vCPU_hours": 0.013, "longest_run": "Our DFT code, BLYP relaxation (2 atoms, 6×6×6 k-mesh, 5 steps): 3 s on 4 vCPUs (Intel Xeon)"}, {"method": "PBE", "program": "VASP 6.6.1", "values": {"volume": 17.91, "a": 5.232}}, {"method": "PBE", "program": "our DFT code", "values": {"volume": 17.88, "a": 5.23}, "vCPU_hours": 0.01, "longest_run": "Our DFT code, PBE relaxation (2 atoms, 6×6×6 k-mesh, 4 steps): 3 s on 4 vCPUs (Intel Xeon)"}, {"method": "PBEsol", "program": "our DFT code", "values": {"volume": 17.4, "a": 5.183}, "vCPU_hours": 0.01, "longest_run": "Our DFT code, PBEsol single point (2 atoms, 6×6×6 k-mesh, spin-polarised): 3 s on 4 vCPUs (Intel Xeon)"}, {"method": "PBEsol", "program": "VASP 6.6.1", "values": {"volume": 17.42, "a": 5.185}}, {"method": "revPBE", "program": "our DFT code", "values": {"volume": 18.29, "a": 5.27}, "vCPU_hours": 0.01, "longest_run": "Our DFT code, revPBE single point (2 atoms, 1,024 k-points): 3 s on 4 vCPUs (Intel Xeon)"}, {"method": "RPBE", "program": "our DFT code", "values": {"volume": 18.41, "a": 5.281}, "vCPU_hours": 0.011, "longest_run": "Our DFT code, RPBE relaxation (2 atoms, 6×6×6 k-mesh, 5 steps): 3 s on 4 vCPUs (Intel Xeon)"}, {"method": "PBEsol, at 300 K with vibrations, on the crystal relaxed again in that", "program": "Our DFT code; the learned potential PET-OMAD; the learned potential PET-MAD; the learned potential PET-OMat", "relaxed_again_from": "r²SCAN", "calculation": "quasi-harmonic phonons", "notes": ["Learned potentials only chose its wavevectors and screened its stability."], "values": {"volume": 17.71}, "details": {"volume": "and 17.40 without them"}, "vCPU_hours": 0.2, "longest_run": "Our DFT code, PBEsol single point (8 atoms, 128 k-points): 16 s on 4 vCPUs (Intel Xeon)"}], "GGAs with dispersion forces": [{"method": "BEEF-vdW", "program": "VASP 6.6.1", "values": {"volume": 18.08, "a": 5.249}}, {"method": "optB86b-vdW", "program": "VASP 6.6.1", "values": {"volume": 17.62, "a": 5.205}}, {"method": "optB88-vdW", "program": "VASP 6.6.1", "values": {"volume": 17.75, "a": 5.217}}, {"method": "PBE+D3", "program": "our DFT code", "values": {"volume": 17.13, "a": 5.155}, "vCPU_hours": 0.019, "longest_run": "Our DFT code, PBE+D3 relaxation (2 atoms, 6×6×6 k-mesh, 4 steps): 4 s on 4 vCPUs (Intel Xeon)"}, {"method": "rev-vdW-DF2", "program": "VASP 6.6.1", "values": {"volume": 17.66, "a": 5.208}}, {"method": "revPBE+D3", "program": "our DFT code", "values": {"volume": 16.79, "a": 5.122}, "vCPU_hours": 0.013, "longest_run": "Our DFT code, revPBE+D3 single point (2 atoms, 6×6×6 k-mesh, spin-polarised): 3 s on 4 vCPUs (Intel Xeon)"}, {"method": "rVV10", "program": "VASP 6.6.1", "values": {"volume": 17.99, "a": 5.241}}, {"method": "vdW-DF-cx", "program": "VASP 6.6.1", "values": {"volume": 17.63, "a": 5.205}}, {"method": "vdW-DF2", "program": "VASP 6.6.1", "values": {"volume": 18.62, "a": 5.301}}, {"method": "vdW-DF3-opt2", "program": "VASP 6.6.1", "values": {"volume": 17.55, "a": 5.198}}], "meta-GGAs": [{"method": "LAK", "program": "VASP 6.6.1", "values": {"volume": 17.66, "a": 5.208}}, {"method": "MS2", "program": "VASP 6.6.1", "values": {"volume": 17.39, "a": 5.182}}, {"method": "OFR2", "program": "VASP 6.6.1", "values": {"volume": 17.2, "a": 5.162}}, {"method": "revTPSS", "program": "VASP 6.6.1", "values": {"volume": 17.71, "a": 5.214}}, {"method": "r²SCAN", "program": "our DFT code", "values": {"volume": 17.62, "a": 5.204}, "vCPU_hours": 0.01, "longest_run": "Our DFT code, r²SCAN single point (2 atoms, 6×6×6 k-mesh, spin-polarised): 2 s on 4 vCPUs (Intel Xeon)"}, {"method": "r²SCAN", "program": "VASP 6.6.1", "values": {"volume": 17.53, "a": 5.196}}, {"method": "r²SCAN", "program": "ABINIT 10.8.3", "values": {"volume": 17.66, "a": 5.208}}, {"method": "r²SCAN+D3", "program": "our DFT code", "values": {"volume": 17.27, "a": 5.17}, "vCPU_hours": 0.013, "longest_run": "Our DFT code, r²SCAN+D3 single point (2 atoms, 6×6×6 k-mesh, spin-polarised): 4 s on 4 vCPUs (Intel Xeon)"}, {"method": "r²SCAN+D4", "program": "our DFT code", "values": {"volume": 17.41, "a": 5.184}, "vCPU_hours": 0.022, "longest_run": "Our DFT code, r²SCAN+D4 relaxation (2 atoms, 6×6×6 k-mesh, 4 steps): 6 s on 4 vCPUs (Intel Xeon)"}, {"method": "r²SCAN+rVV10", "program": "our DFT code", "values": {"volume": 17.47, "a": 5.19}, "vCPU_hours": 0.024, "longest_run": "Our DFT code, r²SCAN+rVV10 relaxation (2 atoms, 6×6×6 k-mesh, 4 steps): 9 s on 4 vCPUs (Intel Xeon)"}, {"method": "r²SCAN-L", "program": "VASP 6.6.1", "values": {"volume": 17.29, "a": 5.172}}, {"method": "SCAN", "program": "VASP 6.6.1", "values": {"volume": 17.44, "a": 5.187}}, {"method": "r²SCAN, at 300 K with vibrations", "program": "Our DFT code; the learned potential PET-OMAD; the learned potential PET-MAD; the learned potential PET-OMat", "structure_from": "r²SCAN", "calculation": "quasi-harmonic phonons", "notes": ["Learned potentials only chose its wavevectors and screened its stability."], "values": {"volume": 17.92}, "details": {"volume": "and 17.62 without them"}, "vCPU_hours": 0.31, "longest_run": "Our DFT code, r²SCAN single point (8 atoms, 120 k-points): 40 s on 4 vCPUs (Intel Xeon)"}], "hybrid functionals": [{"method": "B3LYP", "program": "our DFT code", "values": {"volume": 18.05, "a": 5.246}, "vCPU_hours": 0.24, "longest_run": "Our DFT code, B3LYP relaxation (2 atoms, 5×5×5 k-mesh, 4 steps): 41 s on 16 vCPUs (Intel Xeon)"}, {"method": "HSE06", "program": "our DFT code", "values": {"volume": 17.54, "a": 5.197}, "vCPU_hours": 0.047, "longest_run": "Our DFT code, HSE06 relaxation (2 atoms, 5×5×5 k-mesh, 3 steps): 5 s on 16 vCPUs (Intel Xeon)"}, {"method": "HSE06", "program": "VASP 6.6.1", "values": {"volume": 17.57, "a": 5.199}}, {"method": "HSE06+D3", "program": "our DFT code", "values": {"volume": 16.72, "a": 5.114}, "vCPU_hours": 0.079, "longest_run": "Our DFT code, r²SCAN+rVV10 relaxation (2 atoms, 6×6×6 k-mesh, 4 steps): 9 s on 4 vCPUs (Intel Xeon)"}, {"method": "HSEsol", "program": "our DFT code", "values": {"volume": 17.24, "a": 5.166}, "vCPU_hours": 0.24, "longest_run": "Our DFT code, HSEsol relaxation (2 atoms, 5×5×5 k-mesh, 4 steps): 35 s on 16 vCPUs (Intel Xeon)"}, {"method": "PBE0", "program": "our DFT code", "values": {"volume": 17.55, "a": 5.197}, "vCPU_hours": 0.084, "longest_run": "Our DFT code, PBE0 single point with band energies (2 atoms, 5×5×5 k-mesh, bands at 3 k-points): 10 s on 16 vCPUs (Intel Xeon)"}, {"method": "r²SCAN0", "program": "our DFT code", "values": {"volume": 17.46, "a": 5.189}, "vCPU_hours": 0.15, "longest_run": "Our DFT code, r²SCAN0 single point with band energies (2 atoms, 5×5×5 k-mesh, bands at 3 k-points): 25 s on 16 vCPUs (Intel Xeon)"}, {"method": "r²SCANh", "program": "our DFT code", "values": {"volume": 17.56, "a": 5.198}, "vCPU_hours": 0.076, "longest_run": "Our DFT code, r²SCANh single point with band energies (2 atoms, 5×5×5 k-mesh, bands at 3 k-points): 8 s on 16 vCPUs (Intel Xeon)"}], "quantum Monte Carlo and coupled clusters": [{"method": "AFQMC", "program": "Our DFT code; VASP 6.6.1", "structure_from": "r²SCAN", "calculation": "AFQMC on the volume", "qualified_as": {"volume": "in a supercell of 8 atoms, carried to the infinite crystal by the RPA"}, "uncertainty_of_the_calculation": {"volume": 0.19}, "notes": ["Our DFT code calculated the energy by auxiliary-field quantum Monte Carlo (AFQMC) at 15.94, 17.62 and 19.47 Å³ per atom, in a supercell of 8 atoms at one k-point, with a basis made from PBEsol's orbitals. VASP carried it to the infinite crystal by the random-phase approximation (RPA) on Hartree–Fock orbitals."], "values": {"volume": 17.4}}]}}